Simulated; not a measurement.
{"material": "amorphous In₃₉Sn₃₈Ga₂₃ oxide", "nominal_atomic_percent": {"Ga": 8.55, "In": 14.5, "O": 62.83, "Sn": 14.13}, "how_its_cells_were_made": "The learned potential PET-MAD-S 1.6 cooled 6 melts of about 100 atoms (starting temperature 3400 to 4200 K) at 76 to 91 K/ps, with its pressure corrected to DFT's, to 45% of their starting temperature, and then to 300 K in a few ps. VASP, in r²SCAN+rVV10 without spin, then relaxed each glass's atoms and volume at 0 K. Springs kept the hot anions from pairing. So fast a quench leaves more disorder than a real glass has, and the composition may really crystallise or unmix.", "cell": "Number 3 of 6. One cell's values scatter about the glass's.", "atoms_in_the_cell": {"Ga": 8, "In": 14, "O": 61, "Sn": 14}, "structure": {"method": "A learned potential's quench, last relaxed in r²SCAN+rVV10 by our DFT code.", "cubic_cell_side_angstrom": 10.71, "positions_angstrom": {"Ga": [[4.62, 9.34, 4.22], [5.79, 5.69, 9.33], [10.63, 8.48, 3.6], [10.62, 0.85, 1.96], [10.38, 8.05, 0.77], [1.25, 2.53, 7.54], [2.6, 7.64, 10.29], [4.01, 4.75, 0.7]], "In": [[7.11, 4.03, 6.48], [2.72, 6.83, 4.45], [7.47, 6.6, 4.28], [0.53, 0.38, 9.5], [3.92, 2.55, 9.16], [2.51, 5.24, 8.06], [9.59, 1.43, 6.06], [7.64, 8.4, 9.88], [4.73, 4.27, 3.91], [7.07, 4.37, 1.16], [10.06, 4.9, 9.76], [1.68, 2.87, 0.67], [7.75, 9.6, 2.57], [9.87, 5.1, 2.39]], "O": [[7.9, 5.88, 2.43], [5.97, 9.17, 0.53], [2.04, 1.03, 6.6], [1.47, 0.66, 0.84], [9.66, 6.93, 9.99], [4.24, 7.88, 5.53], [8.72, 8.96, 0.9], [0.38, 4.54, 0.77], [1.62, 7.98, 1.09], [3.3, 9.36, 10.34], [0.29, 5.08, 4.1], [10.34, 7.15, 2.38], [0.81, 2.45, 2.66], [0.45, 3.07, 5.77], [3.65, 3.08, 1.56], [5.25, 5.43, 2.06], [3.04, 3.31, 7.41], [3.97, 6.62, 0.25], [8.91, 8.96, 8.25], [4.0, 0.05, 2.45], [10.35, 1.57, 7.97], [1.8, 2.02, 9.35], [8.14, 2.56, 5.14], [4.58, 0.67, 7.98], [6.67, 6.62, 10.69], [3.01, 10.31, 4.74], [4.48, 1.1, 10.55], [0.21, 9.21, 10.11], [1.57, 6.82, 9.05], [9.15, 0.57, 3.04], [6.0, 3.0, 2.98], [7.99, 0.02, 6.23], [6.23, 8.23, 3.23], [5.53, 2.47, 6.26], [8.74, 3.37, 2.19], [1.22, 8.15, 4.83], [4.33, 6.25, 8.22], [5.38, 10.63, 5.49], [6.84, 2.14, 0.77], [2.85, 5.05, 3.44], [6.98, 0.22, 9.19], [2.78, 4.29, 10.06], [6.51, 0.5, 2.89], [7.6, 2.43, 7.92], [1.89, 5.67, 6.09], [5.84, 5.43, 5.25], [0.66, 9.91, 2.7], [1.36, 9.37, 7.85], [0.29, 4.49, 7.96], [3.37, 2.67, 4.48], [7.11, 7.88, 5.93], [5.4, 4.12, 10.19], [8.64, 5.24, 5.6], [3.68, 8.21, 2.83], [10.14, 7.25, 6.71], [10.37, 10.21, 5.62], [9.73, 1.27, 0.11], [6.83, 5.72, 7.81], [8.87, 8.48, 4.19], [8.28, 3.97, 10.1], [5.85, 8.58, 8.45]], "Sn": [[10.57, 5.31, 6.08], [3.88, 1.28, 5.83], [7.78, 2.04, 3.26], [5.33, 7.46, 1.53], [5.1, 1.54, 1.72], [2.47, 9.74, 1.68], [1.57, 9.84, 5.97], [1.59, 3.53, 4.13], [8.8, 8.9, 6.23], [5.04, 10.09, 9.62], [0.01, 8.01, 8.51], [8.05, 1.93, 9.89], [6.48, 0.85, 7.15], [5.55, 7.17, 6.9]]}}, "density": {"method": "The volume that VASP's r²SCAN+rVV10 gave after the learned potential's quench.", "known_error": "It was 4% from the measured density (root mean square) in 45 oxide glasses and dense films.", "g_per_cm3": 6.49}, "thermal_conductivity": {"method": "Calculated by the harmonic theory of Allen and Feldman, in r²SCAN+rVV10 without spin, by our plane-wave PAW DFT code. That relaxed the cell's atoms again at its volume, to 0.003 eV/Å, and found its force constants by perturbation theory, at 500 eV and Γ. They were interpolated to 4×4×4 wavevectors, with the long-ranged forces of the Born charges. A mode's diffusivity sums its couplings to the others by the heat flux, and we gave that sum's delta function a Gaussian's standard deviation of 1.1 meV, which is four spacings of the lower half of the modes. The modes have Bose–Einstein statistics, and the structure is frozen at every temperature. Anharmonicity, the long free paths of sound waves, any electrons' heat and a film's interfaces are left out.", "known_error": "It usually reads low, and it failed its check on films. For about 55 bulk oxide glasses at room temperature, it gave a median 0.8 of the measured value, and 0.65 to 1.1 for eight in ten. About a quarter of those were measured as diffusivities, which we multiplied by our own heat capacities. For 19 oxide and nitride films the median was 0.8 too, but that range was 0.5 to 1.6, and it predicted the changes between one laboratory's films no better than assuming none. In–Zn and In–Ga–Zn oxides read 0.45 to 0.75, and no oxide of Hf or Zr could be checked. Other temperatures are nearly unchecked, and the cold values can be much lower still, as Si₃N₄'s was at 100 K.", "at_300_k_w_per_m_k": 0.802, "along_x_y_and_z_at_300_k_w_per_m_k": [0.839, 0.783, 0.783], "by_temperature_w_per_m_k": {"100 K": 0.441, "150 K": 0.585, "200 K": 0.684, "250 K": 0.753, "300 K": 0.802, "400 K": 0.861, "500 K": 0.893, "600 K": 0.912}}, "dielectric_response": {"method": "Perturbation theory in r²SCAN+rVV10 by our DFT code, on a shifted 2×2×2 mesh, with the ions' part from the harmonic modes at Γ. One soft mode can dominate that part in a cell.", "known_error": "These weren't themselves checked against measurements. In 356 oxide cells both constants were a median 2% above those of a method in VASP, whose static constant erred by about 25% against measured oxides. That one was 1.6 to 1.8 times too high for five of nine films with much La or Zr, and only 0.4 to 0.6 of the four highest measured constants, those of Nb₂O₅, SrTa₂O₆, LaLuO₃ and a bismuth borate.", "electronic_dielectric_constant": 4.28, "static_dielectric_constant": 14.2, "mean_born_charges_e": {"Ga": 3.07, "In": 3.33, "O": -2.1, "Sn": 4.05}}, "run_times": ["r²SCAN+rVV10 relaxation, perturbation theory with a field and Allen–Feldman sums in our DFT code (97 atoms): 637 s on 16 vCPUs (AMD EPYC)."]}